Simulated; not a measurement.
{"formula": "Ti2MnCoRh2Ga2", "space_group": "P-4m2", "property": "surface energy and work function", "of": {"face": "(1 0 1)", "terminations": ["half a plane of MnCo, with 2 Ti at 0.87 Å beneath it as cut", "half a plane of MnCo, with 2 Ga at 0.87 Å beneath it as cut"]}, "method": {"name": "r²SCAN on a slab", "program": "dft", "known_error": "In our r²SCAN tests on four faces of Fe and Ni, work functions were 0.25 to 1.0 eV too low, and Fe's mean surface energy matched measurement; other magnets' are untested."}, "notes": ["The slab was started in the crystal's magnetic order, and no other was tried at the face.", "The surface stress is rough: in our test on one face of a metal, it went from 0.8 to 1.9 N/m with the mesh and the thickness.", "The moments are sizes, for each element's outermost atoms, however deep those lie. Each is within a sphere whose radius is about 0.4 of its atom's shortest bond, so a change in that bond at the face changes the value by that alone.", "The cut leaves half of one plane on each side, and a face that ends in a whole plane can have very different values.", "The slab's two sides differ, so its energy and stress are their means, and any pair of numbers is in the order of the terminations.", "The slab is bare and stoichiometric. A learned potential (PET-OMat) chose its cut and starting positions, from which r²SCAN relaxed it, with its middle held. A reconstruction may have been missed, and no other thickness was tried.", "The remaining notes are on the crystal's structure and ground state.", "r²SCAN puts the magnetic metals Cr, Fe and Co too low in energy beside many of their compounds, so one that has been made can seem unstable, most of all where that element is among its competing phases.", "r²SCAN can give a metal moments that are too large, or that the real one lacks, and can choose the wrong order."], "structure": {"cell": {"a": 4.247, "c": 6.115}, "sites": [["Ti", "2g", 0, 0.5, 0.2591], ["Mn", "1a", 0, 0, 0], ["Co", "1c", 0.5, 0.5, 0.5], ["Rh", "1b", 0.5, 0.5, 0], ["Rh", "1d", 0, 0, 0.5], ["Ga", "2g", 0, 0.5, 0.7431]], "relaxed_in": "r²SCAN", "starting_structure": "a calculated one from the Open Quantum Materials Database", "slab": {"atoms": 48, "thickness_A": 10.5, "surface_cell": {"a": 7.45, "b": 8.49, "gamma": 90.0}}}, "values": {"mean_surface_energy_J_per_m2": 2.1, "work_function_eV": [3.88, 3.88], "mean_tensile_surface_stress_averaged_over_directions_N_per_m": 1.6, "outer_atoms_move_out_from_slab_middle_A": [{"Co": -0.28, "Mn": -0.13}, {"Co": -0.27, "Mn": -0.11}], "moment_within_spheres_of_topmost_atoms_μB": [{"Co": 1.82, "Mn": 4.15}, {"Co": 1.85, "Mn": 4.08}], "their_moment_within_spheres_in_the_crystal_μB": [{"Co": 1.6, "Mn": 3.48}, {"Co": 1.6, "Mn": 3.48}]}, "ground_state": {"method": "r²SCAN", "program": "dft", "energy_above_hull_meV_per_atom": 18, "magnetic_order": "ferrimagnetic"}, "notes_on_the_results": {"notes": ["The cut breaks 15.8 Ti–Ga (2.96 to 3.00 Å), 9.5 Co–Rh (3.00 to 3.06 Å), 9.5 Mn–Rh (3.00 to 3.06 Å), 6.3 Co–Ga (2.59 Å), 6.3 Mn–Ga (2.64 Å), 6.3 Rh–Ga (2.59 to 2.64 Å), 6.3 Ti–Co (2.58 Å), 6.3 Ti–Mn (2.65 Å) and 6.3 Ti–Rh (2.58 to 2.65 Å) bonds per nm², for the two new faces together.", "Another cut of this face gives 2.12 J/m², as the mean of its two sides."]}, "run_times": {"this_property": ["The learned potential PET-OMat, first guess at the structure, which DFT may not use (8 atoms): 9 s on 4 vCPUs (Intel Xeon).", "The learned potential PET-OMat, screening and relaxations of candidate slabs, 4 runs (at most 96 atoms): from 24 s (1 face) to 2.5 min (13 faces) on 16 vCPUs (AMD EPYC), summing to 3.9 min.", "r²SCAN relaxation in a fixed cell, 4 runs (spin-polarised, cell with vacuum): from 32 s (16 atoms, 81 k-points, 5 steps) to 4.8 min (48 atoms, 25 k-points, 6 steps) on 16 vCPUs (AMD EPYC), summing to 8.4 min.", "r²SCAN single point, 8 runs (spin-polarised): from 17 s (8 atoms, 1,859 k-points) to 8.3 min (48 atoms, 56 k-points, cell with vacuum) on 16 vCPUs (AMD EPYC), summing to 17 min.", "Together these used 7.7 vCPU-hours.", "These runs were for 4 cuts of its faces together."]}}